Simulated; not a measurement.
{"formula": "Ca2Ni4SnAs3", "space_group": "P-4m2", "property": "orbital make-up of the electronic states", "method": {"name": "r²SCAN, with Löwdin's projections of the states", "program": "our DFT code", "known_error": "In our tests on 61 crystals, our DFT code and VASP agreed within 0.05 eV on a centre and 1 point on a share nine times in ten, but another choice of orbitals often changes a share by 10 to 60% of itself, and typically moves a centre by 0.1 eV, or by 0.3 for an early metal's d and 0.7 for a metal's p."}, "notes": ["Our DFT code projects the states on free atoms' orbitals, made orthogonal by Löwdin's method, and our own script averages over energy, so counts and shares are approximate.", "A shell's centre is the mean energy of the middle 80% of its filled states, over all its element's atoms, and its marks are the means around their 10% and 90% points. Its count includes its share of the bonds, so a formally empty shell has one too.", "Energies are from the Fermi level, and states are counted down to −12 eV, or −17 for Sn 5s, Sn 5p, As 4s and As 4p. A shell may have gaps between its marks, so its centre is a mean and needn't be a level. Weight in a distant band can pull a mark far out, and the centre too.", "Densities of states are of both spins, and are converged to about 5%, except beside narrow peaks and in dips. Those at the Fermi level are averaged over about 0.1 eV, so beside a steep edge they take in its tail.", "The rest of the states lies in shells that aren't named, such as most elements' outer s, or in no orbital, as between the atoms. Most metals' empty p shells aren't projected on, so their neighbours' counts and shares take in part of that weight.", "The empty d shell of Ca is projected on for the shares, and not for the counts.", "The d shell of Ca is wide enough to take in part of the neighbours' states, so its weight at the Fermi level can be too high.", "These states are calculated without spin–orbit coupling, which would split Sn 5p."], "values": {"filled_shells": {"Ni 3d": {"electrons_per_atom": 9.0, "centre_eV": -1.94, "lower_mark_eV": -3.6, "upper_mark_eV": -0.8}, "Sn 5s": {"electrons_per_atom": 1.5, "centre_eV": -7.86, "lower_mark_eV": -11.0, "upper_mark_eV": -2.7}, "Sn 5p": {"electrons_per_atom": 3.0, "centre_eV": null, "lower_mark_eV": null, "upper_mark_eV": -0.8}, "As 4s": {"electrons_per_atom": 1.7, "centre_eV": -11.8, "lower_mark_eV": -12.8, "upper_mark_eV": -7.1}, "As 4p": {"electrons_per_atom": 4.1, "centre_eV": -4.08, "lower_mark_eV": -6.1, "upper_mark_eV": -1.1}}, "states_at_the_fermi_level_per_eV_per_atom": 0.58, "mean_states_per_eV_per_atom_in_ranges_from_the_fermi_level": {"−1.5 to 0 eV": 0.86, "−0.3 to 0 eV": 0.67, "0 to 0.3 eV": 0.5, "0 to 1.5 eV": 0.35}, "shares_at_the_fermi_level_percent": {"Ni 3d": 51, "As 4p": 22, "Ca 3d": 11, "Sn 5p": 5, "As 4s": 3, "Sn 5s": 2, "the rest": 7}, "states_at_the_fermi_level_per_eV_per_atom_of_its_element": {"Ca 3d": 0.31, "Ni 3d": 0.74, "Sn 5s": 0.1, "Sn 5p": 0.29, "As 4s": 0.05, "As 4p": 0.43}}, "structure": {"cell": {"a": 4.131, "c": 9.912}, "sites": [["Ca", "2g", 0, 0.5, 0.2349], ["Ni", "1a", 0, 0, 0], ["Ni", "1b", 0.5, 0.5, 0], ["Ni", "2g", 0, 0.5, 0.6402], ["Sn", "1c", 0.5, 0.5, 0.5], ["As", "1d", 0, 0, 0.5], ["As", "2g", 0, 0.5, 0.8751]], "relaxed_in": "r²SCAN", "starting_structure": "a calculated one from the Alexandria database"}, "ground_state": {"method": "r²SCAN", "program": "our DFT code", "energy_above_hull_meV_per_atom": 59, "magnetic_order": "none"}, "notes_on_the_results": {"notes": ["Part of Sn 5p lies far down, among the s bands, which pull its lower mark down to −9.1 eV, and can pull its centre too, which comes out at −3.72 eV, so neither is given as a value.", "Within 1.5 eV of the Fermi level the density of states, per eV and atom and averaged over about 0.1 eV, is highest (1.97) at the lower end of that range. Within 1.5 eV of the Fermi level it is lowest (0.17) at +1.20 eV."]}, "run_times": {"this_property": ["Our DFT code, r²SCAN single point with density of states, 2 runs (10 atoms, 324 k-points, 1,792-point k-mesh for the density of states): 28 to 34 s each on 16 vCPUs (AMD EPYC).", "Of these, the runs added for the analysis of the shells (methods run: r²SCAN) used 7.5 vCPU-minutes.", "Of these, the runs added for the analysis of the Fermi level (methods run: r²SCAN) used 9.1 vCPU-minutes.", "A calculation may also rest on runs that weren't added for it."]}}